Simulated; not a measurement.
{"formula": "Ca2AgNi2V3O12", "space_group": "I4_1/acd", "property": "magnetic ground state among collinear orders", "method": {"name": "r²SCAN+U (U = 2.4 eV on Ni and 1 eV on V)", "program": "dft", "known_error": "On oxides and halides with a U in our tests, it told rightly whether a magnet has a net moment or is an antiferromagnet in 158 of 184, missed measured ordered moments by 0.3 μB on average, and gave an order to 10 of 11 that really have none. Its competing phases and elements may have used any of our builds. Put on one zero, their energies agreed within 0.13 meV per atom in nine of ten, but about one magnetic run in fifty ended in another state."}, "notes": ["The moments are spins alone, and a site's is that within a sphere whose radius is about 0.4 of its atom's shortest bond.", "In our tests on oxides of divalent Mn or Ni, the gap in r²SCAN with a U was mostly too narrow, by up to 1.8 eV."], "caution": "Some of these results are doubtful; see the notes after them.", "values": {"magnetic_order": "antiferromagnetic", "kind_of_order_is_decided_in_this_method": false, "net_moment_μB_per_formula_unit": 0.0, "site_moments_μB": {"Ni": [1.7, -1.7]}, "list_of_orders": [{"order": "the ground state's order (spins opposed in all of the Ni–Ni pairs at 5.37 Å and none at 6.20 Å)", "energy_meV_per_magnetic_atom": -1.1}, {"order": "spins opposed in half of the Ni–Ni pairs at 5.37 Å and 2/3 at 6.20 Å", "energy_meV_per_magnetic_atom": -0.8}, {"order": "spins opposed in 3/4 of the Ni–Ni pairs at 5.37 Å and 1/4 at 6.20 Å", "energy_meV_per_magnetic_atom": -0.7}, {"order": "spins opposed in 5/8 of the Ni–Ni pairs at 5.37 Å and half at 6.20 Å", "energy_meV_per_magnetic_atom": -0.6}, {"order": "parallel spins", "energy_meV_per_magnetic_atom": 0}]}, "structure": {"origin_choice": 2, "cell": {"a": 12.398, "c": 12.382}, "sites": [["Ag", "8b", 0, 0.25, 0.125], ["Ca", "16e", 0.1213, 0, 0.25], ["Ni", "16c", 0, 0, 0], ["V", "8a", 0, 0.25, 0.375], ["V", "16e", 0.3721, 0, 0.25], ["O", "32g", 0.0408, 0.0473, 0.6543], ["O", "32g", 0.0551, 0.1516, 0.9564], ["O", "32g", 0.1543, 0.0337, 0.4493]], "relaxed_in": "r²SCAN+U (U = 2.4 eV on Ni and 1 eV on V)", "starting_structure": "a calculated one from the Materials Project"}, "ground_state": {"method": "r²SCAN+U", "program": "dft", "energy_above_hull_meV_per_atom": 0}, "notes_on_the_results": {"notes": ["By their coarse meshes of k-points, the list's energies can be several meV off.", "The magnetic order is undecided, since the lowest states are too close to rank with confidence. One of them has a net moment of 1.0 μB per formula unit, and the values are for another. Spins are opposed in all of the Ni–Ni pairs at 5.37 Å and in none at 6.20 Å. The spins form alternating (001) layers, 3.1 Å apart.", "This is the lowest state found from 32 collinear starts. The list's distances and energies, per Ni, are from rougher runs with fewer k-points, on the structure relaxed from parallel spins. With the full k-points, and relaxed only where that promised a gain, this state lies 1.1 meV per Ni below parallel spins. Relaxing this order promised next to no gain, so its structure is the one to which the parallel start relaxed. The gap depends on the order: in r²SCAN+U and on the same k-points, another state, with a net moment of 1.0 μB per formula unit, has a gap that is 0.08 eV narrower. In the rougher runs, an opposed order at −1.1 meV per Ni has a gap in r²SCAN+U that is 0.17 eV wider than parallel spins'. The list leaves out further states, from −0.6 up."]}}